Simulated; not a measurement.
{"formula": "MoCoB", "space_group": "Pnma", "property": "phonon-limited electrical resistivity", "method": {"name": "Harmonic phonons and their coupling to the electrons by linear response in r²SCAN, without spin–orbit coupling, and then the Boltzmann equation, whose result our own script scales to the converged plasma energy", "program": "dft", "known_error": "In our tests it gave 0.35 to 1.6 times the measured resistivities of 37 compounds, and typically 0.85 times."}, "notes": ["The mesh of phonons stands for a supercell 11 Å wide. The electrons' smearing of 0.4 eV, with which the phonons were calculated, can hide a weak charge-density wave. For the sums over the Fermi surface, the phonons and their coupling were interpolated onto a much denser mesh.", "The resistivity that is given without an axis is the inverse of the conductivity's mean over directions, the mean free path is a mean too, and the plasma energy a root mean square.", "In our tests on 20 superconductors, λ in r²SCAN was typically 1.5 times the value inferred from experiment.", "The remaining notes are on the crystal's structure and ground state.", "r²SCAN puts the magnetic metals Cr, Fe and Co too low in energy beside many of their compounds, so one that has been made can seem unstable, most of all where that element is among its competing phases."], "caution": "Some of these results are doubtful; see the notes after them.", "structure": {"cell": {"a": 5.708, "b": 3.223, "c": 6.565}, "sites": [["Mo", "4c", 0.027, 0.25, 0.174], ["Co", "4c", 0.143, 0.25, 0.5577], ["B", "4c", 0.2732, 0.25, 0.8755]], "relaxed_in": "r²SCAN", "starting_structure": "a measured one from the Crystallography Open Database"}, "values": {"resistivity_300K_microohm_cm": 40, "resistivity_by_axis_300K_microohm_cm": {"a": 51, "b": 30, "c": 49}, "resistivity_rise_300K_percent_per_K": 0.43, "resistivity_77K_microohm_cm": 3.2, "resistivity_of_8nm_wire_along_best_of_three_axes_300K_microohm_cm": 56, "current_weighted_mean_free_path_300K_nm": 9.5, "drude_lifetime_300K_fs": 33, "electronic_thermal_conductivity_by_wiedemann_franz_300K_W_per_m_K": 18, "plasma_energy_eV": 1.9, "plasma_energy_by_axis_eV": {"a": 1.6, "b": 2.2, "c": 1.8}, "root_mean_square_fermi_speed_1e6_m_per_s": 0.26, "states_of_both_spins_at_fermi_level_per_eV_per_atom": 0.2, "electron_phonon_coupling_lambda": 0.12, "transport_electron_phonon_coupling": 0.13, "phonon_energy_below_which_half_of_the_transport_coupling_lies_meV": 29, "phonon_energy_below_which_half_of_the_resistivity_at_77K_lies_meV": 23}, "ground_state": {"method": "r²SCAN", "program": "dft", "energy_above_hull_meV_per_atom": 5, "magnetic_order": "none"}, "notes_on_the_results": {"notes": ["The density of states is averaged over much less than 0.1 eV, and a mean over that range differs from it.", "In μΩ cm, the resistivity is 1207 times the transport coupling, λ_tr, over the square of the plasma energy in eV, times 0.86 for how fully 300 K excites the phonons, and times 1.09 for the rest: the current favours the states that scatter least, and the bands change within kT of the Fermi level. The rise with temperature and the value at 77 K are by Ziman's formula, which at 77 K lay 10 to 80% above the full Boltzmann equation in our tests.", "The wire is a square one along b, the best of three directions at right angles, whose walls scatter every electron diffusely. Wires in other directions may differ: in our two tests on cubic metals, they gave up to 7% more in NiAl, and about twice as much in ReO₃.", "The mean free path isn't scaled to the converged plasma energy, and its convergence with the mesh for the Fermi surface wasn't checked. With an eighth of the points on the mesh for the Fermi surface, the resistivity comes out 2% lower, and changes by up to 2% along single directions, and the wire's differs by 1%. The density of states on the mesh for the Fermi surface is 5% below the converged one, so λ is probably about as much too low. The figure that is given for the states at the Fermi level is the converged one, and not the mesh's. The phonons' own mesh wasn't refined. At q = (0, 0.5, 0), q = (0, 0.5, 0.5), q = (0.5, 0, 0) and q = (0.5, 0, 0.5) in the reciprocal axes of the cell that is given, where a distortion would double the primitive cell, the phonons are merely interpolated, so an instability there could be missed."]}, "run_times": {"this_property": ["r²SCAN single point, 2 runs (12 atoms): 9 s (72 k-points) and 37 s (720 k-points) on 4 vCPUs (Intel Xeon).", "r²SCAN relaxation (12 atoms, 320 k-points, 3 steps): 6 s on 16 vCPUs (AMD EPYC).", "r²SCAN DFPT electron–phonon coupling with its ground state, Boltzmann resistivity and Eliashberg equations (12 atoms, 324 k-points, 12-point q-mesh, 6,144-point fine k- and q-mesh): 1.7 h on 60 vCPUs (Intel Xeon).", "Together these used 105 vCPU-hours."]}}